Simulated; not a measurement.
{"formula": "Ac2PtO4", "space_group": "Cmce", "property": "Bader charges", "method": {"name": "r²SCAN, with Bader's analysis of the density", "program": "our DFT code", "known_error": "In our tests on over 100 crystals, our DFT code's and VASP's mean charges of an element differed by 0.01 e in the median, and by about 0.3 e at most, in perchlorates, where our DFT code's match a calculation with all the electrons."}, "notes": ["Sites are numbered by element in the order of the structure's list, and are given only where an element's atoms differ by 0.05 e or more.", "A Bader charge is not an oxidation state: in a salt it's usually smaller, and in an alloy it also counts how the atoms share the space.", "Our own script averages the atoms' charges, and gives any maximum of the density on a bond between two like atoms of a non-metal or metalloid to those atoms.", "The values leave out spin–orbit coupling."], "caution": "The crystal's structure or ground state is in some doubt; see the notes after the results.", "structure": {"cell": {"a": 13.671, "b": 5.817, "c": 5.816}, "sites": [["Pt", "4a", 0, 0, 0], ["Ac", "8d", 0.3478, 0, 0], ["O", "8e", 0.25, 0.2451, 0.25], ["O", "8f", 0, 0.205, 0.705]], "relaxed_in": "r²SCAN", "starting_structure": "a calculated one from the Alexandria database"}, "values": {"mean_charges_e": {"Pt": 0.7, "Ac": 2.24, "O": -1.29}, "charges_of_unlike_sites_e": {"O1": -1.44, "O2": -1.15}, "mean_basin_volumes_Å3": {"Pt": 20.9, "Ac": 21.0, "O": 13.2}}, "ground_state": {"method": "r²SCAN", "program": "our DFT code", "energy_above_hull_meV_per_atom": 32, "magnetic_order": "none"}, "notes_on_the_results": {"notes": ["The remaining notes are on the crystal's structure and ground state.", "In our tests on compounds of Rh, Ir, Pd, Pt or Au with oxygen or a halogen, so narrow a gap in r²SCAN was typically 45 to 65% narrower than HSE06's, which may itself be too wide."]}, "run_times": {"this_property": ["Our DFT code, r²SCAN single point with Bader charges (14 atoms, 200 k-points): 58 s on 4 vCPUs (Intel Xeon)."]}}